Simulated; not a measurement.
{"formula": "Ca2Ni3P4", "space_group": "P-4m2", "property": "plasma frequency and Fermi velocity", "method": {"name": "r²SCAN", "program": "The DFT code and BoltzTraP2 26.3.1", "known_error": "In our tests on 28 metals, its plasma frequencies missed the measured ones by 13% in the median and were mostly too high, most of all in the magnets Fe and FeSn, at 1.7 and 2.6 times the measured."}, "notes": ["BoltzTraP2 interpolated the bands from 147 irreducible k-points. The sums over the Fermi surface are at 300 K, without spin–orbit coupling. The plasma frequency is Drude's, unscreened. All electrons are taken to have one mean free path λ, which isn't calculated. Correlations that make electrons heavier are left out."], "values": {"plasma_frequency_eV": 3.95, "rms_fermi_velocity_1e5_m_per_s": 4.53, "resistivity_times_mean_free_path_1e-16_ohm_m2": 14.7, "lowest_plasma_frequency_eV": 3.57, "highest_plasma_frequency_eV": 4.13, "resistivity_times_mean_free_path_along_best_axis_1e-16_ohm_m2": 13.1, "resistivity_times_mean_free_path_along_worst_axis_1e-16_ohm_m2": 19.7}, "structure": {"cell": {"a": 3.88, "c": 9.15}, "sites": [["Ca", "2g", 0, 0.5, 0.2634], ["Ni", "1a", 0, 0, 0], ["Ni", "1b", 0.5, 0.5, 0], ["Ni", "1c", 0.5, 0.5, 0.5], ["P", "2g", 0, 0.5, 0.623], ["P", "2g", 0, 0.5, 0.8706]], "relaxed_in": "r²SCAN", "starting_structure": "a calculated one, made by putting other elements into a structure from the Materials Project or the Crystallography Open Database and relaxing it with the learned potential PET-OMat"}, "ground_state": {"method": "r²SCAN", "program": "dft", "energy_above_hull_meV_per_atom": 22, "magnetic_order": "none"}, "notes_on_the_results": {"notes": ["The plasma frequency is 4.13 eV in the ab plane and 3.57 along c, with a root mean square of 3.95. On their own k-mesh, these sums have 0.45 states per eV and atom at the Fermi level.", "The resistivity times λ is 13.1 × 10⁻¹⁶ Ω m² in the ab plane and 19.7 along c, with a harmonic mean of 14.7."]}, "run_times": {"this_property": ["r²SCAN single point with band energies, 2 runs (9 atoms, 294 k-points): 23 s (bands at 72 k-points) and 33 s (bands at 147 k-points) on 4 vCPUs (AMD EPYC).", "r²SCAN single point with band energies (9 atoms, 294 k-points, bands at 320 k-points): 24 s on 16 vCPUs (AMD EPYC).", "BoltzTraP2, band interpolation and Boltzmann transport, 2 runs (9 atoms, 5 bands): 4 s (72 irreducible k-points) and 4 s (147 irreducible k-points) on 4 vCPUs (AMD EPYC).", "Together these used 11 vCPU-minutes."]}}